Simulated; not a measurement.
{"series": "on hydroxylated monoclinic HfO₂(001), with 7.6 bridging OH per nm²: M(NMe₂)₄ binds at O–H and loses NMe₂ as HNMe₂", "what_changes": "the central atom M", "about": "These values are gathered from the members' own records, and the series may have further members that aren't given here. A pair of members is compared in the methods that have both. The methods disagree on it if two put it in opposite orders, each by more than any stated margin, and it's otherwise too close to tell if one is within that margin. Signs are counted likewise. A percentage is null where the mean size is within the margin. Agreement between methods doesn't show that they're right.", "quantities": [{"quantity": "the barrier from the lowest earlier minimum on the surface to the saddle, in eV", "methods_and_checks": ["Plane-wave PAW DFT on slabs in the DFT code, with no zero-point terms. A learned potential proposed the structures, r²SCAN+rVV10 converged them, and any other method is a single point on those. This sort of step missed our check against measurements. Against 4 measured apparent activation energies, of silanes with silica's OH and of water with Al–CH₃, with zero-point terms added, r²SCAN+rVV10 was off by 0.27 eV on average (31% of their mean size), and too low in 2. On the same structures the error was 0.26 eV (30%) in HSE06-D3(BJ), 0.28 eV (33%) in rev-vdW-DF2, 0.48 eV (56%) in RPBE. Of 5 differences over 0.3 eV between those cases, r²SCAN+rVV10 had the right sign in 3, and was off by 0.45 eV (55%) on average. One reference was measured in supercritical CO₂, and one is our slope through two measured rates. No barrier of a metal precursor, or on a nitride, was checked. As a rough test of energies, one molecule's ligand exchanges in r²SCAN+rVV10 released this share of a whole cycle's measured heat, which includes the film's condensation: 72% for Al₂O₃. RPBE has no dispersion term, so can put a state that dispersion binds, as it does a large adsorbed molecule, far too high. The methods' agreement is therefore also counted without it."], "members": [{"member": "Hf", "note": "Its own record lists a doubt. Its largest rise ends at a product far above its lowest.", "r²SCAN+rVV10": 0.1, "HSE06-D3(BJ)": 0.13, "rev-vdW-DF2": 0.02, "RPBE": 0.06, "ωB97M-V": 0.24}, {"member": "Sn", "note": "Its own record lists a doubt. Its largest rise ends at a product far above its lowest.", "r²SCAN+rVV10": 0.01, "HSE06-D3(BJ)": 0.04, "rev-vdW-DF2": 0.01, "RPBE": 0.04, "ωB97M-V": 0.05}], "agreement": {"margin": 0.03, "all methods but RPBE": {"on_each_member's_sign": {"agree": 0, "disagree": 0, "too_close_to_tell": 2}, "on_each_pair's_order": {"agree": 0, "disagree": 0, "too_close_to_tell": 1}}, "all methods": {"on_each_member's_sign": {"agree": 0, "disagree": 0, "too_close_to_tell": 2}, "on_each_pair's_order": {"agree": 0, "disagree": 0, "too_close_to_tell": 1}}, "HSE06-D3(BJ) against r²SCAN+rVV10": {"on_each_member's_sign": {"agree": 1, "disagree": 0, "too_close_to_tell": 1}, "on_each_pair's_order": {"agree": 1, "disagree": 0}, "mean_difference": 0.03, "mean_absolute_difference_as_percent_of_the_mean_size": 54.5, "mean_absolute_difference_in_changes_between_members_as_percent_of_their_mean_size": 0.0}, "rev-vdW-DF2 against r²SCAN+rVV10": {"on_each_member's_sign": {"agree": 0, "disagree": 0, "too_close_to_tell": 2}, "on_each_pair's_order": {"agree": 0, "disagree": 0, "too_close_to_tell": 1}, "mean_difference": -0.04, "mean_absolute_difference_as_percent_of_the_mean_size": 72.7, "mean_absolute_difference_in_changes_between_members_as_percent_of_their_mean_size": 88.9}, "ωB97M-V against r²SCAN+rVV10": {"on_each_member's_sign": {"agree": 1, "disagree": 0, "too_close_to_tell": 1}, "on_each_pair's_order": {"agree": 1, "disagree": 0}, "mean_difference": 0.09, "mean_absolute_difference_as_percent_of_the_mean_size": 163.6, "mean_absolute_difference_in_changes_between_members_as_percent_of_their_mean_size": 111.1}, "RPBE against r²SCAN+rVV10": {"on_each_member's_sign": {"agree": 1, "disagree": 0, "too_close_to_tell": 1}, "on_each_pair's_order": {"agree": 0, "disagree": 0, "too_close_to_tell": 1}, "mean_difference": -0.005, "mean_absolute_difference_as_percent_of_the_mean_size": 63.6, "mean_absolute_difference_in_changes_between_members_as_percent_of_their_mean_size": 77.8}}}, {"quantity": "the largest rise on the whole way from the reactants to the products, any desorption included, in eV", "methods_and_checks": ["Plane-wave PAW DFT on slabs in the DFT code, with no zero-point terms. A learned potential proposed the structures, r²SCAN+rVV10 converged them, and any other method is a single point on those. This sort of step missed our check against measurements. Against 4 measured apparent activation energies, of silanes with silica's OH and of water with Al–CH₃, with zero-point terms added, r²SCAN+rVV10 was off by 0.27 eV on average (31% of their mean size), and too low in 2. On the same structures the error was 0.26 eV (30%) in HSE06-D3(BJ), 0.28 eV (33%) in rev-vdW-DF2, 0.48 eV (56%) in RPBE. Of 5 differences over 0.3 eV between those cases, r²SCAN+rVV10 had the right sign in 3, and was off by 0.45 eV (55%) on average. One reference was measured in supercritical CO₂, and one is our slope through two measured rates. No barrier of a metal precursor, or on a nitride, was checked. As a rough test of energies, one molecule's ligand exchanges in r²SCAN+rVV10 released this share of a whole cycle's measured heat, which includes the film's condensation: 72% for Al₂O₃. RPBE has no dispersion term, so can put a state that dispersion binds, as it does a large adsorbed molecule, far too high. The methods' agreement is therefore also counted without it."], "members": [{"member": "Hf", "note": "Its own record lists a doubt. Its largest rise ends at a product far above its lowest.", "r²SCAN+rVV10": 0.3, "HSE06-D3(BJ)": 0.17, "rev-vdW-DF2": 0.16, "RPBE": 1.6, "ωB97M-V": 0.31}, {"member": "Sn", "note": "Its own record lists a doubt. Its largest rise ends at a product far above its lowest.", "r²SCAN+rVV10": 0.66, "HSE06-D3(BJ)": 0.58, "rev-vdW-DF2": 0.57, "RPBE": 1.23, "ωB97M-V": 0.59}], "agreement": {"margin": 0.03, "all methods but RPBE": {"on_each_member's_sign": {"agree": 2, "disagree": 0}, "on_each_pair's_order": {"agree": 1, "disagree": 0}}, "all methods": {"on_each_member's_sign": {"agree": 2, "disagree": 0}, "on_each_pair's_order": {"agree": 0, "disagree": 1}}, "HSE06-D3(BJ) against r²SCAN+rVV10": {"on_each_member's_sign": {"agree": 2, "disagree": 0}, "on_each_pair's_order": {"agree": 1, "disagree": 0}, "mean_difference": -0.105, "mean_absolute_difference_as_percent_of_the_mean_size": 21.9, "mean_absolute_difference_in_changes_between_members_as_percent_of_their_mean_size": 13.9}, "rev-vdW-DF2 against r²SCAN+rVV10": {"on_each_member's_sign": {"agree": 2, "disagree": 0}, "on_each_pair's_order": {"agree": 1, "disagree": 0}, "mean_difference": -0.115, "mean_absolute_difference_as_percent_of_the_mean_size": 24.0, "mean_absolute_difference_in_changes_between_members_as_percent_of_their_mean_size": 13.9}, "ωB97M-V against r²SCAN+rVV10": {"on_each_member's_sign": {"agree": 2, "disagree": 0}, "on_each_pair's_order": {"agree": 1, "disagree": 0}, "mean_difference": -0.03, "mean_absolute_difference_as_percent_of_the_mean_size": 8.3, "mean_absolute_difference_in_changes_between_members_as_percent_of_their_mean_size": 22.2}, "RPBE against r²SCAN+rVV10": {"on_each_member's_sign": {"agree": 2, "disagree": 0}, "on_each_pair's_order": {"agree": 0, "disagree": 1}, "mean_difference": 0.935, "mean_absolute_difference_as_percent_of_the_mean_size": 194.8, "mean_absolute_difference_in_changes_between_members_as_percent_of_their_mean_size": 202.8}}}, {"quantity": "the saddle's energy from the gas, in eV", "methods_and_checks": ["Plane-wave PAW DFT on slabs in the DFT code, with no zero-point terms. A learned potential proposed the structures, r²SCAN+rVV10 converged them, and any other method is a single point on those. This sort of step missed our check against measurements. Against 4 measured apparent activation energies, of silanes with silica's OH and of water with Al–CH₃, with zero-point terms added, r²SCAN+rVV10 was off by 0.27 eV on average (31% of their mean size), and too low in 2. On the same structures the error was 0.26 eV (30%) in HSE06-D3(BJ), 0.28 eV (33%) in rev-vdW-DF2, 0.48 eV (56%) in RPBE. Of 5 differences over 0.3 eV between those cases, r²SCAN+rVV10 had the right sign in 3, and was off by 0.45 eV (55%) on average. One reference was measured in supercritical CO₂, and one is our slope through two measured rates. No barrier of a metal precursor, or on a nitride, was checked. As a rough test of energies, one molecule's ligand exchanges in r²SCAN+rVV10 released this share of a whole cycle's measured heat, which includes the film's condensation: 72% for Al₂O₃. RPBE has no dispersion term, so can put a state that dispersion binds, as it does a large adsorbed molecule, far too high. The methods' agreement is therefore also counted without it."], "members": [{"member": "Hf", "note": "Its own record lists a doubt. Its largest rise ends at a product far above its lowest.", "r²SCAN+rVV10": -2.31, "HSE06-D3(BJ)": -2.37, "rev-vdW-DF2": -1.72, "RPBE": 1.36, "ωB97M-V": -2.51}, {"member": "Sn", "note": "Its own record lists a doubt. Its largest rise ends at a product far above its lowest.", "r²SCAN+rVV10": -2.13, "HSE06-D3(BJ)": -2.09, "rev-vdW-DF2": -1.66, "RPBE": 1.23, "ωB97M-V": -2.03}], "agreement": {"margin": 0.03, "all methods but RPBE": {"on_each_member's_sign": {"agree": 2, "disagree": 0}, "on_each_pair's_order": {"agree": 1, "disagree": 0}}, "all methods": {"on_each_member's_sign": {"agree": 0, "disagree": 2}, "on_each_pair's_order": {"agree": 0, "disagree": 1}}, "HSE06-D3(BJ) against r²SCAN+rVV10": {"on_each_member's_sign": {"agree": 2, "disagree": 0}, "on_each_pair's_order": {"agree": 1, "disagree": 0}, "mean_difference": -0.01, "mean_absolute_difference_as_percent_of_the_mean_size": 2.3, "mean_absolute_difference_in_changes_between_members_as_percent_of_their_mean_size": 55.6}, "rev-vdW-DF2 against r²SCAN+rVV10": {"on_each_member's_sign": {"agree": 2, "disagree": 0}, "on_each_pair's_order": {"agree": 1, "disagree": 0}, "mean_difference": 0.53, "mean_absolute_difference_as_percent_of_the_mean_size": 23.9, "mean_absolute_difference_in_changes_between_members_as_percent_of_their_mean_size": 66.7}, "ωB97M-V against r²SCAN+rVV10": {"on_each_member's_sign": {"agree": 2, "disagree": 0}, "on_each_pair's_order": {"agree": 1, "disagree": 0}, "mean_difference": -0.05, "mean_absolute_difference_as_percent_of_the_mean_size": 6.8, "mean_absolute_difference_in_changes_between_members_as_percent_of_their_mean_size": 166.7}, "RPBE against r²SCAN+rVV10": {"on_each_member's_sign": {"agree": 0, "disagree": 2}, "on_each_pair's_order": {"agree": 0, "disagree": 1}, "mean_difference": 3.51, "mean_absolute_difference_as_percent_of_the_mean_size": 158.3, "mean_absolute_difference_in_changes_between_members_as_percent_of_their_mean_size": 172.2}}}, {"quantity": "the adsorption energy, in eV", "methods_and_checks": ["Plane-wave PAW DFT on slabs in the DFT code, with no zero-point terms. A learned potential proposed the structures, r²SCAN+rVV10 converged them, and any other method is a single point on those. This sort of step missed our check against measurements. Against 4 measured apparent activation energies, of silanes with silica's OH and of water with Al–CH₃, with zero-point terms added, r²SCAN+rVV10 was off by 0.27 eV on average (31% of their mean size), and too low in 2. On the same structures the error was 0.26 eV (30%) in HSE06-D3(BJ), 0.28 eV (33%) in rev-vdW-DF2, 0.48 eV (56%) in RPBE. Of 5 differences over 0.3 eV between those cases, r²SCAN+rVV10 had the right sign in 3, and was off by 0.45 eV (55%) on average. One reference was measured in supercritical CO₂, and one is our slope through two measured rates. No barrier of a metal precursor, or on a nitride, was checked. As a rough test of energies, one molecule's ligand exchanges in r²SCAN+rVV10 released this share of a whole cycle's measured heat, which includes the film's condensation: 72% for Al₂O₃. RPBE has no dispersion term, so can put a state that dispersion binds, as it does a large adsorbed molecule, far too high. The methods' agreement is therefore also counted without it."], "members": [{"member": "Hf", "note": "Its own record lists a doubt. Its largest rise ends at a product far above its lowest.", "r²SCAN+rVV10": -2.41, "HSE06-D3(BJ)": -2.5, "rev-vdW-DF2": -1.74, "RPBE": 1.6, "ωB97M-V": -2.74}, {"member": "Sn", "note": "Its own record lists a doubt. Its largest rise ends at a product far above its lowest.", "r²SCAN+rVV10": -2.14, "HSE06-D3(BJ)": -2.13, "rev-vdW-DF2": -1.67, "RPBE": 1.18, "ωB97M-V": -2.09}], "agreement": {"margin": 0.03, "all methods but RPBE": {"on_each_member's_sign": {"agree": 2, "disagree": 0}, "on_each_pair's_order": {"agree": 1, "disagree": 0}}, "all methods": {"on_each_member's_sign": {"agree": 0, "disagree": 2}, "on_each_pair's_order": {"agree": 0, "disagree": 1}}, "HSE06-D3(BJ) against r²SCAN+rVV10": {"on_each_member's_sign": {"agree": 2, "disagree": 0}, "on_each_pair's_order": {"agree": 1, "disagree": 0}, "mean_difference": -0.04, "mean_absolute_difference_as_percent_of_the_mean_size": 2.2, "mean_absolute_difference_in_changes_between_members_as_percent_of_their_mean_size": 37.0}, "rev-vdW-DF2 against r²SCAN+rVV10": {"on_each_member's_sign": {"agree": 2, "disagree": 0}, "on_each_pair's_order": {"agree": 1, "disagree": 0}, "mean_difference": 0.57, "mean_absolute_difference_as_percent_of_the_mean_size": 25.1, "mean_absolute_difference_in_changes_between_members_as_percent_of_their_mean_size": 74.1}, "ωB97M-V against r²SCAN+rVV10": {"on_each_member's_sign": {"agree": 2, "disagree": 0}, "on_each_pair's_order": {"agree": 1, "disagree": 0}, "mean_difference": -0.14, "mean_absolute_difference_as_percent_of_the_mean_size": 8.4, "mean_absolute_difference_in_changes_between_members_as_percent_of_their_mean_size": 140.7}, "RPBE against r²SCAN+rVV10": {"on_each_member's_sign": {"agree": 0, "disagree": 2}, "on_each_pair's_order": {"agree": 0, "disagree": 1}, "mean_difference": 3.67, "mean_absolute_difference_as_percent_of_the_mean_size": 161.1, "mean_absolute_difference_in_changes_between_members_as_percent_of_their_mean_size": 255.6}}}, {"quantity": "the reaction energy, in eV", "methods_and_checks": ["Plane-wave PAW DFT on slabs in the DFT code, with no zero-point terms. A learned potential proposed the structures, r²SCAN+rVV10 converged them, and any other method is a single point on those. This sort of step missed our check against measurements. Against 4 measured apparent activation energies, of silanes with silica's OH and of water with Al–CH₃, with zero-point terms added, r²SCAN+rVV10 was off by 0.27 eV on average (31% of their mean size), and too low in 2. On the same structures the error was 0.26 eV (30%) in HSE06-D3(BJ), 0.28 eV (33%) in rev-vdW-DF2, 0.48 eV (56%) in RPBE. Of 5 differences over 0.3 eV between those cases, r²SCAN+rVV10 had the right sign in 3, and was off by 0.45 eV (55%) on average. One reference was measured in supercritical CO₂, and one is our slope through two measured rates. No barrier of a metal precursor, or on a nitride, was checked. As a rough test of energies, one molecule's ligand exchanges in r²SCAN+rVV10 released this share of a whole cycle's measured heat, which includes the film's condensation: 72% for Al₂O₃. RPBE has no dispersion term, so can put a state that dispersion binds, as it does a large adsorbed molecule, far too high. The methods' agreement is therefore also counted without it."], "members": [{"member": "Hf", "note": "Its own record lists a doubt. Its largest rise ends at a product far above its lowest.", "r²SCAN+rVV10": -2.88, "HSE06-D3(BJ)": -3.01, "rev-vdW-DF2": -2.4, "RPBE": -0.45, "ωB97M-V": -3.16}, {"member": "Sn", "note": "Its own record lists a doubt. Its largest rise ends at a product far above its lowest.", "r²SCAN+rVV10": -2.29, "HSE06-D3(BJ)": -2.27, "rev-vdW-DF2": -1.79, "RPBE": 0.12, "ωB97M-V": -2.35}], "agreement": {"margin": 0.03, "all methods but RPBE": {"on_each_member's_sign": {"agree": 2, "disagree": 0}, "on_each_pair's_order": {"agree": 1, "disagree": 0}}, "all methods": {"on_each_member's_sign": {"agree": 1, "disagree": 1}, "on_each_pair's_order": {"agree": 1, "disagree": 0}}, "HSE06-D3(BJ) against r²SCAN+rVV10": {"on_each_member's_sign": {"agree": 2, "disagree": 0}, "on_each_pair's_order": {"agree": 1, "disagree": 0}, "mean_difference": -0.055, "mean_absolute_difference_as_percent_of_the_mean_size": 2.9, "mean_absolute_difference_in_changes_between_members_as_percent_of_their_mean_size": 25.4}, "rev-vdW-DF2 against r²SCAN+rVV10": {"on_each_member's_sign": {"agree": 2, "disagree": 0}, "on_each_pair's_order": {"agree": 1, "disagree": 0}, "mean_difference": 0.49, "mean_absolute_difference_as_percent_of_the_mean_size": 19.0, "mean_absolute_difference_in_changes_between_members_as_percent_of_their_mean_size": 3.4}, "ωB97M-V against r²SCAN+rVV10": {"on_each_member's_sign": {"agree": 2, "disagree": 0}, "on_each_pair's_order": {"agree": 1, "disagree": 0}, "mean_difference": -0.17, "mean_absolute_difference_as_percent_of_the_mean_size": 6.6, "mean_absolute_difference_in_changes_between_members_as_percent_of_their_mean_size": 37.3}, "RPBE against r²SCAN+rVV10": {"on_each_member's_sign": {"agree": 1, "disagree": 1}, "on_each_pair's_order": {"agree": 1, "disagree": 0}, "mean_difference": 2.42, "mean_absolute_difference_as_percent_of_the_mean_size": 93.6, "mean_absolute_difference_in_changes_between_members_as_percent_of_their_mean_size": 3.4}}}]}